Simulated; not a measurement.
{"material": "amorphous ZrSiO₄", "defect": "Sb in place of Si", "method": "These results are calculated by density functional theory, in the hybrid HSE06 unless a key names another functional. The film is modelled by 6 periodic cells, with no surface, which were chosen from 8 for a low energy, a wide gap and few dangling bonds. First the learned potential PET-MAD-S 1.6 quenched them from the melt at about 70 K/ps, with springs to keep hot anions from pairing. r²SCAN then aged each by keeping whichever of over 100 local disturbances lowered it, and r²SCAN+rVV10 relaxed it to zero stress. Plain r²SCAN then relaxed its atoms once more. Each site is a random Si atom of a cell. The film only relaxes about the defect, and isn't melted or annealed with it, so an impurity that was there during growth may be bonded otherwise. Our plane-wave PAW DFT code relaxed each charge at fixed volume and spin, first in r²SCAN (500 eV) from distorted starts and from the neighbouring charges' structures, and then in HSE06 (450 eV) from the best of those, at Γ. Spin–orbit coupling and zero-point motion are left out. Charged cells have Kumagai and Oba's correction, and vertical levels that of Gake et al., both in our own code, with the film's dielectric constants from perturbation theory in r²SCAN, at Γ in one to three of its cells.", "known_error": "In our tests, mostly on vacancies, H and main-group guests in oxides and nitrides, a site's thermodynamic level in HSE06 moved by 0.05 eV in VASP at the same structures (root mean square), by 0.2 in a cell four times as large, and by 0.2 with 60% more starts, which moved a mean of six sites by 0.1. Most hardly moved, and a few by 1 eV or more. Those starts moved HSE06's vertical levels by 0.4 eV, and formation energies in both HSE06 and r²SCAN by 0.2, apart from two sites in Si₃N₄. Where we compared them, HSE06's gaps of such cells lay from about 1.5 eV under measured ones (SiO₂ and AlN) to about 1 over (Nb₂O₅), so whether a level near an edge is in a real film's gap isn't settled.", "check_against_measurements": "In HSE06, eleven vertical levels in amorphous oxides were 0.9 eV from measured absorption, photoemission and detrapping energies (root mean square), which misses our bar of 0.6, though an absorption also has the attraction that these leave out. The error in a change was 1.2 eV, against 2.1 for predicting none. HSE06's thermodynamic levels in two silicate glasses failed against redox potentials in melts: under 80% of pairs were in order, and changes were worse than predicting none. A melt compensates each charge and these cells don't, and the errors follow the defect's charge, by about 1 eV for each unit.", "definitions": "A level is the Fermi level at which two relaxed charges are equal in energy, whatever barrier lies between them. A vertical level keeps the atoms of its first charge, and has no attraction between electron and hole. Each method's edges are its own highest filled and lowest empty levels of the same cell with nothing added. They can be tail states, and they and the film's own traps can lie on the miscoordinated atoms that a fast quench leaves. U is the level at which a charge gains an electron less that at which it loses one. It is given only at sites where every carrier is on or beside the defect, and the spin on the Sb changes in both steps with no bond between anions made or broken, so its mean needn't be the difference of the mean levels. A carrier counts as spread if under about half of it lies in a sphere of 15 atoms' volume. So small a cell can't hold a shallow, hydrogen-like state. A state with no unpaired electron is spin-restricted. Each method has its own state of each charge, which is the lowest that it found, except that one with a spread carrier has to be 0.7 eV lower to count, and one with a carrier trapped elsewhere 0.5 eV. Charges that weren't tried can be lower, as the film itself can trap further carriers. A bond is any contact within 0.45 Å of the covalent radii's sum that no third atom bridges at over 80°. Formation energies have the Fermi level at the method's own valence edge, and exchange atoms with rhombohedral Sb and Si. They leave out what the glass itself gained, where undoing the defect shows a gain. If the Sb held all the change, its formal valence would be the charge plus 4. An atom's spin or share is that in its Voronoi cell.", "charges_tried": ["+1", "0", "−1"], "site": "2 of 6", "place_angstrom": [8.7, 5.94, 4.43], "bonds_of_the_Si_that_was_there_in_r2scan": "O at 1.60, O at 1.64, O at 1.64, O at 1.67 Å", "the_host_cells_atoms_by_number_of_bonds_in_r2scan": {"O": {"2": 32, "3": 39, "4": 1}, "Si": {"4": 18}, "Zr": {"5": 3, "6": 7, "7": 8}}, "structure_before_relaxing_made_from_the_r2scan_host": {"lattice_angstrom": [[11.028, 0.114, 0.381], [0.112, 11.26, 0.017], [0.367, 0.01, 11.612]], "positions_angstrom": {"O1": [5.9, 6.84, 2.68], "O2": [11.51, 11.15, 10.94], "O3": [-0.08, 6.08, 7.48], "O4": [7.45, 10.49, 5.19], "O5": [1.99, 9.55, 8.91], "O6": [4.42, 2.88, 4.65], "O7": [8.17, 1.47, 6.29], "O8": [6.18, 8.03, 11.2], "O9": [11.1, 9.07, 1.96], "O10": [3.85, 5.33, 5.72], "O11": [1.14, 10.84, 6.61], "O12": [5.14, 4.31, 2.47], "O13": [6.89, -0.25, 10.3], "O14": [5.23, 5.64, 10.82], "O15": [6.33, 10.91, 7.71], "O16": [4.76, 4.67, 8.41], "O17": [9.39, 10.22, 3.48], "O18": [1.28, 6.15, 5.4], "O19": [2.7, 10.31, 11.41], "O20": [9.18, 3.65, 7.45], "O21": [5.06, 1.32, 9.52], "O22": [7.92, 8.37, 1.56], "O23": [2.5, 5.04, 3.43], "O24": [4.96, 10.0, 1.11], "O25": [2.21, 4.19, 0.99], "O26": [0.69, 2.37, -0.25], "O27": [0.73, 9.95, 4.07], "O28": [0.64, 6.53, 1.48], "O29": [8.57, 1.56, 2.5], "O30": [10.12, 5.06, 4.32], "O31": [0.73, 7.97, 10.87], "O32": [3.21, 3.15, 10.12], "O33": [4.71, 0.4, 5.49], "O34": [3.58, 7.67, 10.35], "O35": [8.69, 6.06, 6.06], "O36": [5.48, 9.4, 3.85], "O37": [2.67, 9.38, 2.21], "O38": [9.8, 10.63, 6.08], "O39": [6.49, 1.42, 3.72], "O40": [2.38, 7.22, 7.5], "O41": [5.49, 8.11, 7.44], "O42": [6.31, 1.74, 0.93], "O43": [1.35, 2.84, 3.07], "O44": [0.28, 8.41, 6.22], "O45": [6.96, 8.01, 5.37], "O46": [8.93, 7.3, 3.62], "O47": [3.3, 7.43, 4.28], "O48": [8.22, 8.9, 7.86], "O49": [6.65, 3.68, 10.05], "O50": [3.56, 2.24, 7.54], "O51": [9.72, -0.35, 8.96], "O52": [9.34, 9.4, 11.16], "O53": [7.37, 5.11, 3.98], "O54": [0.77, 3.35, 5.64], "O55": [2.47, 0.75, 9.19], "O56": [6.58, 3.38, 6.86], "O57": [9.16, 0.73, 11.39], "O58": [6.99, 6.0, 8.78], "O59": [2.14, 1.23, 4.93], "O60": [10.07, 3.92, 1.77], "O61": [9.07, 3.21, 11.47], "O62": [11.26, 11.65, 2.22], "O63": [9.76, 5.94, 11.79], "O64": [7.19, 10.71, 2.08], "O65": [4.05, 1.13, 2.92], "O66": [3.71, 9.79, 6.68], "O67": [3.67, 7.16, 1.07], "O68": [7.88, 1.68, 8.68], "O69": [7.44, 4.88, 1.45], "O70": [4.62, 10.0, 9.46], "O71": [3.1, 1.89, 0.81], "O72": [10.48, 1.61, 4.68], "Si73": [2.78, 5.98, 4.74], "Si74": [9.98, 10.76, 10.54], "Si75": [4.84, 7.13, 11.24], "Si76": [7.92, 2.66, 7.37], "Si77": [7.03, 1.06, 2.18], "Si78": [4.93, 1.39, 4.27], "Si79": [2.52, 2.94, 11.58], "Si80": [6.42, 5.31, 2.64], "Si81": [0.9, 2.18, 4.51], "Si82": [8.86, 4.54, 0.78], "Si83": [5.93, 5.01, 9.49], "Si84": [1.97, 10.68, 10.0], "Si85": [0.98, 7.07, 6.77], "Si86": [5.77, 11.04, 9.24], "Si87": [3.6, 1.94, 9.15], "Si88": [0.27, 9.91, 5.64], "Si89": [10.96, 10.26, 3.03], "Zr90": [4.66, 3.81, 6.65], "Zr91": [7.49, 2.06, 10.69], "Zr92": [2.79, 0.36, 6.58], "Zr93": [4.33, 8.17, 2.81], "Zr94": [1.81, 8.16, 0.52], "Zr95": [3.41, 11.06, 1.43], "Zr96": [10.44, 4.83, 6.52], "Zr97": [10.13, 1.74, 1.04], "Zr98": [8.72, 0.71, 4.54], "Zr99": [6.85, 9.54, 0.31], "Zr100": [3.47, 3.27, 2.59], "Zr101": [7.64, 8.94, 3.62], "Zr102": [0.59, 4.82, 2.38], "Zr103": [3.64, 8.48, 8.39], "Zr104": [9.83, 7.77, 0.8], "Zr105": [5.68, 9.64, 5.95], "Zr106": [8.45, 10.87, 7.6], "Zr107": [7.38, 7.28, 7.28], "Sb108": [8.7, 5.94, 4.43]}}, "gap_in_hse06_ev": 5.5, "gap_in_r2scan_ev": 4.24, "levels": [{"charges": "+1/0", "above_valence_edge_in_hse06_ev": 3.58, "below_conduction_edge_in_hse06_ev": 1.91, "above_valence_edge_in_r2scan_ev": 2.65}, {"charges": "0/−1", "above_valence_edge_in_hse06_ev": 2.47, "below_conduction_edge_in_hse06_ev": 3.03, "above_valence_edge_in_r2scan_ev": 1.64}, {"charges": "+1/−1", "above_valence_edge_in_hse06_ev": 3.03, "below_conduction_edge_in_hse06_ev": 2.47, "above_valence_edge_in_r2scan_ev": 2.14}], "vertical_levels": [{"from_charge": "+1", "to_charge": "0", "above_valence_edge_in_hse06_ev": 5.23, "below_conduction_edge_in_hse06_ev": 0.27}, {"from_charge": "0", "to_charge": "+1", "above_valence_edge_in_hse06_ev": 1.68, "below_conduction_edge_in_hse06_ev": 3.81}, {"from_charge": "0", "to_charge": "−1", "above_valence_edge_in_hse06_ev": 4.52, "below_conduction_edge_in_hse06_ev": 0.98}, {"from_charge": "−1", "to_charge": "0", "above_valence_edge_in_hse06_ev": 0.94, "below_conduction_edge_in_hse06_ev": 4.56}], "u_by_charge_in_hse06_ev": {"0": -1.12}, "states_in_hse06": [{"charge": "+1", "unpaired_electrons": 0, "lowest_of_the_charges_tried_at_fermi_levels": "below 3.03 eV", "formation_energy_in_r2scan_ev": 3.29, "correction_included_in_hse06_ev": 0.29, "bonds_of_the_added_Sb": "O at 1.89, O at 1.90, O at 1.91, O at 1.96, O at 1.98 Å", "unpaired_electrons_tried_in_either_method": [0], "starts": {"HSE06": 1, "r²SCAN": 7}, "largest_force_ev_per_angstrom": 0.02, "relaxed_positions_of_atoms_that_moved_over_0.15_angstrom": {"O1": [5.79, 6.73, 2.61], "O3": [0.07, 6.03, 7.52], "O12": [5.08, 4.17, 2.35], "O22": [7.76, 8.39, 1.53], "O35": [8.74, 5.94, 6.38], "O36": [5.58, 9.21, 3.94], "O41": [5.55, 8.14, 7.16], "O45": [7.47, 7.69, 5.13], "O46": [9.16, 7.39, 3.19], "O53": [7.14, 4.97, 4.01], "Si80": [6.3, 5.2, 2.57], "Zr96": [10.53, 4.76, 6.62], "Zr101": [7.69, 9.05, 3.48], "Zr105": [5.64, 9.78, 5.92], "Sb108": [8.55, 6.16, 4.49]}}, {"charge": "0", "unpaired_electrons": 1, "carriers": "on or beside the defect", "formation_energy_in_r2scan_ev": 5.94, "bonds_of_the_added_Sb": "O at 1.95, O at 2.03, O at 2.08, O at 2.09, O at 2.13 Å", "atoms_with_most_spin": [{"atom": "Sb108", "spin": 0.32}, {"atom": "O53", "spin": 0.24, "from_the_added_atom_angstrom": 2.1, "bonds": "Si at 1.65, Sb at 2.09 Å"}, {"atom": "O46", "spin": 0.18, "from_the_added_atom_angstrom": 2.0, "bonds": "Sb at 2.03, Zr at 2.13, Zr at 2.31 Å"}, {"atom": "O30", "spin": 0.11, "from_the_added_atom_angstrom": 2.1, "bonds": "Zr at 2.07, Sb at 2.13, Zr at 2.16 Å"}], "unpaired_electrons_tried_in_either_method": [1], "starts": {"HSE06": 1, "r²SCAN": 12}, "largest_force_ev_per_angstrom": 0.034, "relaxed_positions_of_atoms_that_moved_over_0.15_angstrom": {"O1": [5.7, 6.65, 2.6], "O12": [4.98, 4.1, 2.27], "O22": [7.7, 8.35, 1.59], "O30": [10.31, 5.09, 4.44], "O31": [0.6, 7.89, 10.98], "O35": [8.72, 5.95, 6.28], "O36": [5.57, 9.24, 3.93], "O41": [5.53, 8.13, 7.17], "O45": [7.39, 7.72, 5.11], "O46": [9.27, 7.61, 3.3], "O52": [9.3, 9.47, 11.36], "O53": [6.72, 4.89, 4.25], "O63": [9.63, 5.99, 12.05], "O69": [7.44, 4.73, 1.76], "Si80": [6.16, 5.11, 2.71], "Si82": [8.82, 4.55, 0.97], "Zr100": [3.32, 3.17, 2.57], "Zr101": [7.74, 9.07, 3.54], "Zr104": [9.74, 7.81, 1.05], "Sb108": [8.43, 6.08, 4.35]}}, {"charge": "−1", "unpaired_electrons": 0, "carriers": "on or beside the defect", "lowest_of_the_charges_tried_at_fermi_levels": "above 3.03 eV", "formation_energy_in_r2scan_ev": 7.58, "correction_included_in_hse06_ev": -0.01, "bonds_of_the_added_Sb": "O at 1.98, O at 1.99, O at 2.09, O at 2.35 Å", "unpaired_electrons_tried_in_either_method": [0, 2], "starts": {"HSE06": 1, "r²SCAN": 30}, "largest_force_ev_per_angstrom": 0.043, "relaxed_positions_of_atoms_that_moved_over_0.15_angstrom": {"O1": [5.71, 6.52, 2.79], "O3": [0.11, 6.07, 7.56], "O6": [4.22, 2.76, 4.57], "O7": [8.27, 1.44, 6.41], "O10": [3.61, 5.26, 5.77], "O12": [4.88, 4.07, 2.25], "O14": [5.16, 5.62, 10.64], "O16": [4.87, 4.71, 8.15], "O17": [9.42, 10.38, 3.48], "O22": [7.69, 8.33, 1.64], "O26": [0.56, 2.4, -0.37], "O30": [10.33, 5.12, 4.4], "O31": [0.55, 7.81, 11.02], "O35": [8.9, 6.19, 6.29], "O36": [5.53, 9.23, 3.89], "O40": [2.49, 7.31, 7.39], "O41": [5.54, 8.12, 7.28], "O45": [7.3, 7.94, 5.27], "O46": [9.31, 7.7, 3.43], "O51": [9.72, -0.46, 9.09], "O52": [9.31, 9.48, 11.41], "O53": [6.07, 4.63, 4.61], "O56": [6.71, 3.31, 6.99], "O60": [10.04, 3.81, 1.95], "O61": [8.88, 3.3, 11.72], "O63": [9.44, 5.94, 12.42], "O65": [3.99, 1.02, 2.82], "O68": [8.07, 1.68, 8.79], "O69": [7.39, 4.47, 2.24], "O71": [2.91, 1.77, 0.75], "Si76": [8.07, 2.66, 7.46], "Si80": [6.01, 4.95, 3.02], "Si82": [8.67, 4.45, 1.24], "Si83": [5.93, 4.99, 9.33], "Zr90": [4.95, 3.93, 6.26], "Zr93": [4.37, 8.04, 2.76], "Zr100": [3.26, 3.09, 2.51], "Zr101": [7.73, 9.11, 3.58], "Zr104": [9.74, 7.79, 1.15], "Sb108": [8.5, 6.14, 4.36]}}]}